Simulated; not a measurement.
{"formula": "LiZnPO4", "space_group": "Pna2_1", "property": "lattice thermal conductivity", "of": {"temperature_K": 600}, "method": {"name": "the phonons' Boltzmann equation with three-phonon, four-phonon and isotope scattering, and wave-like tunnelling between branches, on forces from r²SCAN", "program": "The DFT code, phono3py 4.13 and FourPhonon 1.3, with our own scripts for the force constants", "known_error": "In our test of r²SCAN near 300 K on 7 crystals with such strongly damped phonons, it was typically a factor of 1.4 from the measured value, and mostly too low."}, "notes": ["The crystal is taken as perfectly ordered, and any mixing of its elements on one kind of site, as in a solid solution, would usually lower the conductivity, and greatly if their masses differ widely.", "The conductivity is a mean over directions, for the perfect lattice as it is at 0 K, whether or not that survives to this temperature.", "The force constants were fitted to the forces in 70 randomly displaced supercells, with Born charges found by perturbation theory with r²SCAN.", "The strongest bonds set the cubic forces' share, which says little of a loosely held atom.", "The carriers' medians are weighted by the heat that each mode carries, and that of the free path needn't be the product of the other two. These medians follow whichever modes still carry the heat, so more scattering can raise them.", "Branches are counted from the lowest at each wavevector.", "The phonons' mesh has 189 wavevectors, and a listed mode's share of the heat is that of all its equivalent wavevectors together. The modes nearest Γ also stand for the longer waves that the mesh misses, so their shares, and those of the lowest frequencies, depend on the mesh. The four-phonon rates are sampled at random, so the lifetime and share of a mode that is scattered mostly that way can be far off.", "Tunnelling between branches is in the conductivity, and is left out of the shares of the heat and of the medians.", "An element's sites are numbered in the order in which the structure lists them.", "Wavevectors q are in the reciprocal axes of the conventional cell.", "The remaining notes are on the crystal's structure and ground state.", "The gap in r²SCAN is typically 20 to 30% too narrow, by our tests."], "caution": "Some of these results are doubtful; see the notes after them.", "structure": {"cell": {"a": 10.007, "b": 4.96, "c": 6.652}, "sites": [["Li", "4a", 0.1546, 0.1848, 0], ["Zn", "4a", 0.1551, 0.1851, 0.5004], ["P", "4a", 0.0935, 0.6833, 0.7502], ["O", "4a", 0.0559, 0.2433, 0.2519], ["O", "4a", 0.1143, 0.3749, 0.7492], ["O", "4a", 0.1594, 0.7988, 0.5588], ["O", "4a", 0.1603, 0.8003, 0.94]], "relaxed_in": "r²SCAN", "starting_structure": "a calculated one from the Materials Project"}, "values": {"conductivity_W_per_m_K": 3.3, "conductivity_by_axis_W_per_m_K": {"a": 2.9, "b": 3.6, "c": 3.4}, "isotopically_pure_conductivity_W_per_m_K": 3.3, "conductivity_in_100_nm_grains_W_per_m_K": 2.4, "conductivity_by_axis_within_one_100_nm_grain_W_per_m_K": {"a": 2.2, "b": 2.6, "c": 2.4}, "frequency_below_which_heat_is_carried_in_100_nm_grains_cm-1": {"50%": 58, "90%": 102}, "percent_of_heat_by_the_lowest_three_branches_in_100_nm_grains": 75, "lattice_thermal_diffusivity_mm2_per_s": 1.1, "isochoric_heat_capacity_MJ_per_m3_K": 3.07, "heat_carriers": {"median_free_path_nm": 34, "median_speed_km_per_s": 2.8, "median_lifetime_ps": 11, "percent_of_heat_capacity_that_carries_half_the_heat": 0.52}, "frequency_below_which_heat_is_carried_cm-1": {"50%": 48, "90%": 91}, "percent_of_heat_by_frequency_cm-1": {"0 to 40": 33, "40 to 60": 31, "60 to 80": 19, "80 to 100": 10, "100 to 120": 3, "over 120": 5}, "percent_of_heat_by_branch": {"1": 35, "2": 32, "3": 14, "4": 5, "5": 6, "6": 1, "7 to 84": 8}, "modes_that_carry_the_most_heat": [{"branch": 1, "at": "q = (1/3, 1/9, 1/7)", "equivalent_wavevectors": 8, "frequency_cm-1": 43, "speed_km_per_s": 2.9, "lifetime_ps": 15, "percent_of_heat": 3.7}, {"branch": 2, "at": "q = (0, 1/9, 1/7)", "equivalent_wavevectors": 4, "frequency_cm-1": 30, "speed_km_per_s": 2.8, "lifetime_ps": 32, "percent_of_heat": 3.2}, {"branch": 2, "at": "q = (0, 1/9, 0)", "equivalent_wavevectors": 2, "frequency_cm-1": 25, "speed_km_per_s": 3.3, "lifetime_ps": 43, "percent_of_heat": 3.2}, {"branch": 1, "at": "q = (0, 0, 1/7)", "equivalent_wavevectors": 2, "frequency_cm-1": 23, "speed_km_per_s": 3.2, "lifetime_ps": 47, "percent_of_heat": 3.2}, {"branch": 3, "at": "q = (0, 1/9, 0)", "equivalent_wavevectors": 2, "frequency_cm-1": 42, "speed_km_per_s": 5.5, "lifetime_ps": 15, "percent_of_heat": 3.1}, {"branch": 3, "at": "q = (0, 0, 1/7)", "equivalent_wavevectors": 2, "frequency_cm-1": 37, "speed_km_per_s": 4.7, "lifetime_ps": 21, "percent_of_heat": 3.1}, {"branch": 2, "at": "q = (0, 0, 1/7)", "equivalent_wavevectors": 2, "frequency_cm-1": 24, "speed_km_per_s": 3.4, "lifetime_ps": 40, "percent_of_heat": 3.0}, {"branch": 2, "at": "q = (1/3, 0, 0)", "equivalent_wavevectors": 2, "frequency_cm-1": 38, "speed_km_per_s": 3.3, "lifetime_ps": 23, "percent_of_heat": 3.0}], "heat_capacity_weighted_anharmonic_linewidth_percent_of_frequency": 4.6, "cubic_forces_at_classical_thermal_displacements_percent_of_harmonic": 20, "four_phonon_percent_of_heat_carrying_phonons_scattering": 21, "tunnelling_percent_of_conductivity": 13}, "ground_state": {"method": "r²SCAN", "program": "dft", "energy_above_hull_meV_per_atom": 0, "magnetic_order": "none"}, "notes_on_the_results": {"notes": ["The conductivity would be 25% higher without four-phonon scattering, and unchanged in the relaxation-time approximation.", "Our own correction for the longest sound waves, which phono3py's mesh samples poorly, gives 16% of the conductivity.", "The grains' walls are taken to scatter every phonon. The conductivity in grains includes 0.42 W/(m K) of tunnelling, which was calculated again with the walls' scattering added to the modes' widths. The values by axis within one grain include tunnelling.", "Tunnelling isn't calculated again for the mean values without four-phonon scattering and with one isotope of each element, but is held at 0.42 W/(m K).", "By the fitted force constants, the lowest optical mode at Γ is 73 cm⁻¹, moving the atoms mostly along b, with 50% of its kinetic energy on Zn, 33% on O (11% on O4 and 11% on O2) and 13% on P; and the lowest mode of the waves that double the cell, at q = (1/2, 0, 0), is 43 cm⁻¹, moving the atoms mostly along b, with 42% of its kinetic energy on Zn, 37% on O and 18% on P. A mode can be low because its atoms are heavy, so these shares needn't show which atom is held most loosely.", "At 600 K its phonons are strongly damped. Heat then also shifts their frequencies, which is left out, and can change the value by a third or more.", "A separate calculation of its harmonic spectrum, by frozen waves, found no imaginary mode at its own wavevectors."]}, "run_times": {"this_property": ["Drawing of randomly displaced supercells: 3 s on 4 vCPUs (Intel Xeon).", "r²SCAN single point, 74 runs: from 5 s (140 atoms, 1 k-point) to 30 s (140 atoms, 4 k-points) on 16 vCPUs, summing to 16 min.", "r²SCAN DFPT permittivity and Born charges with their ground state (28 atoms, 36 k-points, further k-points of its own for the field's response): 20 s on 16 vCPUs (AMD EPYC).", "phono3py and FourPhonon, phonon Boltzmann transport with three-phonon scattering and randomly sampled four-phonon processes, after a fit of force constants to given forces (28 atoms, 189 three-phonon q-points): 6.8 min on 16 vCPUs (Intel Xeon).", "Together these used 6.2 vCPU-hours."]}}